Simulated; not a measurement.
{"formula": "Ba3GeO", "space_group": "I4/mcm", "property": "Bader charges", "method": {"name": "r²SCAN+rVV10, with Bader's analysis of the density", "program": "our DFT code", "known_error": "In our tests on over 100 crystals, our DFT code's and VASP's mean charges of an element differed by 0.01 e in the median, and by about 0.3 e at most, in perchlorates, where our DFT code's match a calculation with all the electrons."}, "notes": ["Sites are numbered by element in the order of the structure's list, and are given only where an element's atoms differ by 0.05 e or more.", "A Bader charge is not an oxidation state: in a salt it's usually smaller, and in an alloy it also counts how the atoms share the space.", "Our own script averages the atoms' charges, and gives any maximum of the density on a bond between two like atoms of a non-metal or metalloid to those atoms."], "caution": "The crystal's structure or ground state is in some doubt; see the notes after the results.", "values": {"mean_charges_e": {"Ba": 1.21, "Ge": -2.14, "O": -1.49}, "charges_of_unlike_sites_e": {"Ba1": 1.24, "Ba2": 1.19}, "mean_basin_volumes_Å3": {"Ba": 28.8, "Ge": 49.9, "O": 15.9}}, "structure": {"cell": {"a": 7.524, "c": 10.747}, "sites": [["Ba", "4a", 0, 0, 0.25], ["Ba", "8h", 0.1987, 0.6987, 0], ["Ge", "4b", 0, 0.5, 0.25], ["O", "4c", 0, 0, 0]], "relaxed_in": "r²SCAN+rVV10", "starting_structure": "a calculated one from the Open Quantum Materials Database"}, "ground_state": {"method": "r²SCAN+rVV10", "program": "our DFT code", "energy_above_hull_meV_per_atom": 9, "magnetic_order": "none"}, "notes_on_the_results": {"notes": ["The remaining notes are on the crystal's structure and ground state.", "The crystal lies 9 meV per atom above another structure of this formula, one from the Materials Project in space group Pnma.", "In r²SCAN+rVV10, a gap as narrow as this crystal's is often half the real one, or less."]}, "run_times": {"this_property": ["Our DFT code, r²SCAN+rVV10 single point with Bader charges (10 atoms, 5×5×5 k-mesh): 20 s on 4 vCPUs (AMD EPYC)."]}}